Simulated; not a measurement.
{"formula": "U2Cu4As5", "space_group": "I4/mmm", "property": "altermagnetism and spin splitting", "method": {"name": "r²SCAN", "program": "dft", "known_error": "Its classing of a given order agreed with a second analysis for all 137 antiferromagnets in our tests, so it is as sure as the calculated order and structure."}, "notes": ["These values belong to the calculated collinear order, which may well not be the real one, and another order would have others.", "The values leave out spin–orbit coupling.", "The remaining notes are on the crystal's structure and ground state.", "A partly filled 5f shell has several states in r²SCAN, and a calculation can end in one that is up to 0.1 eV per atom above the lowest, with another gap and another ranking of the magnetic orders. In our tests, r²SCAN's volumes for metals with moments on uranium ran from 4% too small to 7% too large.", "The moments on uranium are the spins alone, without the orbital moment, which opposes the spin and is usually as large or larger. The real moments on uranium, and their order, may be quite different, and in many such metals they vanish.", "DFT can miss strong correlation in the 5f bands of uranium, so the real states at the Fermi level may be quite different.", "r²SCAN can give a metal moments that are too large, or that the real one lacks, and can choose the wrong order."], "caution": "The crystal's structure or ground state is in some doubt; see the notes after the results.", "values": {"is_altermagnet": false, "largest_spin_moment_within_a_sphere_μB": 2.26}, "structure": {"cell": {"a": 4.003, "c": 24.561}, "sites": [["U", "4e", 0, 0, 0.1572], ["Cu", "8g", 0, 0.5, 0.056], ["As", "2a", 0, 0, 0], ["As", "4d", 0, 0.5, 0.25], ["As", "4e", 0, 0, 0.3817]], "relaxed_in": "r²SCAN", "starting_structure": "a calculated one from the Materials Project"}, "ground_state": {"method": "r²SCAN", "program": "dft", "energy_above_hull_meV_per_atom": 3, "magnetic_order": "antiferromagnetic", "kind_of_order_is_decided_in_this_method": false}, "notes_on_the_results": {"notes": ["In the calculated order, spins are parallel out to 4.00 Å, and opposed in all of the U–U pairs at 5.36 Å and in none at 5.66 Å. The real crystal's pattern can be another.", "It isn't an altermagnet, since an inversion takes one spin's atoms to the other's, which makes the two spins' bands the same at every k-point. None of the orders that were searched is one.", "The remaining notes are on the crystal's structure and ground state.", "The magnetic order is undecided, since the lowest states are too close to rank with confidence.", "The pattern of the opposed spins is in doubt, since the order that was lowest in rougher runs seems to lack a change of structure by which the ground state gained.", "A distortion to a lower symmetry strains the crystal by up to 0.5%, which is averaged out in the structure that is given."]}}